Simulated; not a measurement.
{"formula": "C6H16Cl2N2O3", "space_group": "P2_1", "property": "spin–orbit splittings at the band edges", "method": {"name": "r²SCAN with spin–orbit coupling", "program": "dft", "known_error": "In our tests on 11 semiconductors with no atom heavier than tellurium, r²SCAN's split-off energies were typically 5% under the measured ones (in Carrier and Wei, arXiv:cond-mat/0403409), while its gaps are usually too narrow, and its spin splittings have had only one test against measurement (Sakano et al., arXiv:1205.3005)."}, "notes": ["The bands, and so the gap, were made self-consistent with spin–orbit coupling, with no atom moved.", "The remaining notes are on the crystal's structure and ground state.", "In a crystal of molecules, the gap in r²SCAN+rVV10 was typically 35 to 45% narrower than by G₀W₀ in our tests."], "values": {"r²SCAN_gap_without_the_coupling_eV": 5.18, "r²SCAN_gap_with_the_coupling_eV": 5.17, "valence_top_at": "Γ", "conduction_bottom_at": "Γ", "valence_spin_splitting_meV": 0, "valence_spin_splitting_coefficient_α_eV_Å": "under 0.05", "conduction_spin_splitting_meV": 0, "conduction_spin_splitting_coefficient_α_eV_Å": "under 0.05"}, "structure": {"cell": {"a": 8.579, "b": 7.054, "c": 9.656, "beta": 106.61}, "sites": [["C", "2a", 0.0141, 0, 0.3476], ["C", "2a", 0.0542, 0.5817, 0.804], ["C", "2a", 0.1574, 0.7075, 0.2993], ["C", "2a", 0.177, 0.8996, 0.3722], ["C", "2a", 0.2201, 0.676, 0.8236], ["C", "2a", 0.2597, 0.8148, 0.9481], ["H", "2a", 0.03, 0.1886, 0.1777], ["H", "2a", 0.0329, 0.1172, 0.4248], ["H", "2a", 0.0675, 0.474, 0.8884], ["H", "2a", 0.072, 0.4024, 0.6253], ["H", "2a", 0.0713, 0.6196, 0.335], ["H", "2a", 0.1137, 0.7221, 0.1822], ["H", "2a", 0.2075, 0.0643, 0.9946], ["H", "2a", 0.2194, 0.7525, 0.7249], ["H", "2a", 0.2592, 0.987, 0.3296], ["H", "2a", 0.2875, 0.9904, 0.5635], ["H", "2a", 0.3171, 0.5035, 0.2596], ["H", "2a", 0.3362, 0.5355, 0.4332], ["H", "2a", 0.3413, 0.4451, 0.7623], ["H", "2a", 0.3559, 0.4521, 0.9408], ["H", "2a", 0.4133, 0.6959, 0.3444], ["H", "2a", 0.4644, 0.601, 0.8691], ["O", "2a", 0.1653, 0.9666, 0.9178], ["O", "2a", 0.2499, 0.8664, 0.5224], ["O", "2a", 0.3647, 0.7884, 0.0612], ["N", "2a", 0.3155, 0.6059, 0.3358], ["N", "2a", 0.353, 0.5342, 0.851], ["Cl", "2a", 0.3211, 0.2792, 0.1154], ["Cl", "2a", 0.3418, 0.2958, 0.5779]], "relaxed_in": "r²SCAN+rVV10", "starting_structure": "a measured one from the Crystallography Open Database"}, "ground_state": {"method": "r²SCAN+rVV10", "program": "dft", "energy_above_hull_meV_per_atom": 122, "magnetic_order": "none"}, "notes_on_the_results": {"notes": ["Without the coupling, neither edge is a threefold level that lies clear of the other bands, so no split-off energy is given.", "Spins at the valence edge: the band's two branches lie within 1 meV of each other. Near Γ they have no splitting that is linear in k, or one with a coefficient under 0.05 eV Å. The fit gives about 0.028, which is too small to be resolved here.", "Spins at the conduction edge: the band's two branches lie within 1 meV of each other. Near Γ they have no splitting that is linear in k, or one with a coefficient under 0.05 eV Å."]}, "run_times": {"this_property": ["r²SCAN single point, 2 runs (58 atoms): 10 s (24 k-points) and 22 s (72 k-points) on 16 vCPUs (AMD EPYC).", "r²SCAN single point with band energies, 2 runs (58 atoms, 24 k-points): 9 s (bands at 5 k-points) and 31 s (bands at 66 k-points) on 16 vCPUs (AMD EPYC).", "r²SCAN+SOC single point with band energies (58 atoms, 24 k-points, with a search for the band edges over many further k-points): 2.4 min on 16 vCPUs (AMD EPYC).", "Together these used 58 vCPU-minutes."]}}